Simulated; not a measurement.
{"formula": "CsHgPaBr6", "space_group": "P-31c", "property": "Bader charges", "method": {"name": "r²SCAN+rVV10, with Bader's analysis of the density", "program": "our DFT code", "known_error": "In our tests on over 100 crystals, our DFT code's and VASP's mean charges of an element differed by 0.01 e in the median, and by about 0.3 e at most, in perchlorates, where our DFT code's match a calculation with all the electrons."}, "notes": ["A Bader charge is not an oxidation state: in a salt it's usually smaller, and in an alloy it also counts how the atoms share the space.", "Our own script averages the atoms' charges, and gives any maximum of the density on a bond between two like atoms of a non-metal or metalloid to those atoms.", "The values leave out spin–orbit coupling.", "The remaining notes are on the crystal's structure and ground state.", "Few compounds of Pa have been made, so a missing competing phase is likelier than usual.", "Where empty 5f levels set the gap, that in r²SCAN+rVV10 can be far narrower than a hybrid functional's, and we haven't tested it against measurement.", "With spin–orbit coupling a gap in r²SCAN+rVV10 is usually too narrow, so it needn't be nearer the real one than the gap without."], "caution": "The crystal's structure or ground state is in some doubt; see the notes after the results.", "values": {"mean_charges_e": {"Cs": 0.89, "Hg": 0.04, "Pa": 2.41, "Br": -0.56}, "mean_basin_volumes_Å3": {"Cs": 42.5, "Hg": 45.3, "Pa": 18.9, "Br": 39.1}}, "structure": {"cell": {"a": 9.28, "c": 9.784}, "sites": [["Cs", "2c", "1/3", "2/3", 0.25], ["Hg", "2b", 0, 0, 0], ["Pa", "2d", "2/3", "1/3", 0.25], ["Br", "12i", 0.1061, 0.4176, 0.5909]], "relaxed_in": "r²SCAN+rVV10", "starting_structure": "a calculated one from the Alexandria database"}, "ground_state": {"method": "r²SCAN+rVV10", "program": "our DFT code", "energy_above_hull_meV_per_atom": 102, "magnetic_order": "none"}, "notes_on_the_results": {"notes": ["The basins leave out 6% of the cell, where the density is under 0.001 electrons per bohr³.", "The remaining notes are on the crystal's structure and ground state.", "The crystal's relaxation moved far from the starting structure.", "The crystal's strongest bonds, judged by their lengths, formed layers before its relaxation, and now form a three-dimensional network."]}, "run_times": {"this_property": ["Our DFT code, r²SCAN+rVV10 single point with Bader charges (18 atoms, 4×4×4 k-mesh): 29 s on 16 vCPUs (Intel Xeon)."]}}